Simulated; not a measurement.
{"formula": "RhAuBi6", "space_group": "C2/m", "property": "Bader charges", "method": {"name": "r²SCAN+rVV10, with Bader's analysis of the density", "program": "our DFT code", "known_error": "In our tests on over 100 crystals, our DFT code's and VASP's mean charges of an element differed by 0.01 e in the median, and by about 0.3 e at most, in perchlorates, where our DFT code's match a calculation with all the electrons."}, "notes": ["A Bader charge is not an oxidation state: in a salt it's usually smaller, and in an alloy it also counts how the atoms share the space.", "Our own script averages the atoms' charges, and gives any maximum of the density on a bond between two like atoms of a non-metal or metalloid to those atoms.", "Electrons between the atoms, as in an electride, count as an atom's unless the density has a maximum there.", "The values leave out spin–orbit coupling."], "values": {"mean_charges_e": {"Rh": -0.59, "Au": -0.67, "Bi": 0.21}, "mean_basin_volumes_Å3": {"Rh": 21.0, "Au": 25.9, "Bi": 31.9}}, "structure": {"cell": {"a": 13.9, "b": 9.834, "c": 9.889, "beta": 134.51}, "sites": [["Rh", "4e", 0.25, 0.25, 0], ["Au", "4f", 0.25, 0.25, 0.5], ["Bi", "4i", 0.1455, 0, 0.3007], ["Bi", "4i", 0.1742, 0, 0.0172], ["Bi", "8j", 0.0077, 0.3432, 0.8487], ["Bi", "8j", 0.156, 0.1598, 0.6654]], "relaxed_in": "r²SCAN+rVV10", "starting_structure": "a calculated one from the Alexandria database"}, "ground_state": {"method": "r²SCAN+rVV10", "program": "our DFT code", "energy_above_hull_meV_per_atom": 52, "magnetic_order": "none"}, "run_times": {"this_property": ["Our DFT code, r²SCAN+rVV10 single point with Bader charges (16 atoms, 192 k-points): 55 s on 16 vCPUs (Intel Xeon)."]}}